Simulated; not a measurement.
{"formula": "La3Zn2Si2", "space_group": "Immm", "property": "relaxed structure and formation energy", "method": {"name": "r²SCAN", "program": "dft", "known_error": "On alloys and other crystals with few anions or none in our tests, it missed measured formation enthalpies by 0.05 eV per atom and volumes by 1.5% on average. Its competing phases and elements may have used one too. Put on one zero, their energies agreed within 0.13 meV per atom in nine of ten, but about one magnetic run in fifty ended in another state."}, "notes": ["A learned potential took the relaxation's first steps, and DFT finished it. No distortion of lower symmetry was looked for, except any that an order of spins or orbitals brings, so the crystal may be unstable against one.", "The hull is built from a list of measured and predicted phases of these elements, in the same method. Most of those were relaxed by a learned potential and then loosely by DFT, which in a few left the potential's cell as it was.", "The states at the Fermi level are averaged over about 0.1 eV.", "A label such as La1 counts that element's sites, in the structure's order.", "The formation energy is relative to double hcp La, hcp Zn and diamond Si."], "caution": "Some of these results are doubtful; see the notes after them.", "values": {"formation_energy_eV_per_atom": -0.666, "energy_above_hull_meV_per_atom": 0, "cohesive_energy_eV_per_atom": 4.1, "band_gap_eV": 0.0, "states_at_fermi_level_per_eV_per_atom": 0.41, "unenhanced_sommerfeld_coefficient_mJ_per_K2_per_mol_of_atoms": 0.96, "density_g_per_cm3": 5.73, "volume_Å3_per_atom": 25.01, "magnetic_order": "antiferromagnetic", "kind_of_order_is_decided_in_this_method": true, "net_moment_μB_per_formula_unit": 0.0, "dimensions_of_bonding": 3, "is_polar": false, "nearest_neighbours_Å": {"Zn–Zn": 2.46, "Zn–Si": 2.5, "La–Zn": 3.19}, "neighbours": {"La1": "8 Zn at 3.29 Å and 4 Si at 3.42 Å", "La2": "2 Zn at 3.19 Å, 5 Si (4 at 3.19 and 1 at 3.29 Å) and 4 La at 3.87 Å", "Zn": "1 Zn at 2.46 Å, 2 Si at 2.50 Å and 6 La (2 at 3.19 and 4 at 3.29 Å)", "Si": "2 Zn at 2.50 Å (114° apart) and 7 La (4 at 3.19, 1 at 3.29 and 2 at 3.42 Å)"}, "lowest_mixture_of_other_formulas": [{"formula": "La4Si3", "space_group": "I-43d", "share_of_atoms": 0.4, "formation_energy_eV_per_atom": -0.762, "structure_is_by_analogy": true}, {"formula": "LaZnSi", "space_group": "P6_3/mmc", "share_of_atoms": 0.343, "formation_energy_eV_per_atom": -0.723, "structure_is_by_analogy": true}, {"formula": "LaZn2", "space_group": "Imma", "share_of_atoms": 0.257, "formation_energy_eV_per_atom": -0.4, "structure_is_from": "the Materials Project"}], "energy_above_that_mixture_meV_per_atom": -10}, "structure": {"cell": {"a": 4.186, "b": 4.45, "c": 18.795}, "sites": [["La", "2a", 0, 0, 0], ["La", "4j", 0.5, 0, 0.1869], ["Zn", "4i", 0, 0, 0.4346], ["Si", "4j", 0.5, 0, 0.3618]], "relaxed_in": "r²SCAN", "before_relaxation": {"source": "a guess, made by putting other elements into another crystal's structure, and relaxing or resizing it with learned potentials", "space_group": "Immm", "cell": {"a": 4.255, "b": 4.418, "c": 18.669}, "sites": [["La", "2a", 0, 0, 0], ["La", "4j", 0.5, 0, 0.1843], ["Zn", "4i", 0, 0, 0.4344], ["Si", "4j", 0.5, 0, 0.3599]]}}, "notes_on_the_results": {"notes": ["Learned potentials relaxed some other structures of this formula and put them higher, and DFT didn't calculate them, so one may still be lower. The nearest is in space group C2/m, and is estimated to lie about 30 meV per atom higher.", "The relaxed crystal is itself among the listed phases, one built by analogy with a form of La₃Zn₂Ge₂.", "Only some starts reach its moments, and DFT often gives such a metal moments that the real one lacks, so this one's may not be real."]}, "run_times": {"relaxation_and_ground_state": ["The learned potential PET-MAD, first guess at the structure, which DFT may not use (7 atoms): 14 s on 4 vCPUs (AMD EPYC).", "r²SCAN single point, 8 runs (7 atoms): from 11 s (200 k-points, light settings) to 69 s (200 k-points, spin-polarised, light settings) on 4 vCPUs (AMD EPYC), summing to 3.8 min.", "r²SCAN single point, 11 runs (spin-polarised): from 13 s (14 atoms, 100 k-points, light settings) to 42 s (14 atoms, 256 k-points) on 16 vCPUs (AMD EPYC), summing to 3.9 min.", "r²SCAN relaxation, 3 runs: from 10 s (7 atoms, 243 k-points, 5 steps) to 30 s (14 atoms, 112 k-points, spin-polarised, 4 steps) on 16 vCPUs (AMD EPYC), summing to 61 s.", "r²SCAN single point with band energies (14 atoms, 256 k-points, bands at 156 k-points, spin-polarised): 76 s on 16 vCPUs (AMD EPYC).", "Together these used 1.9 vCPU-hours."]}}